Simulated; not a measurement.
{"formula": "Zn2OSe", "space_group": "I-42d", "property": "Seebeck coefficient against doping and temperature", "of": {"carriers": "electrons"}, "method": {"name": "Boltzmann equation at a constant relaxation time, on HSE06's bands with spin–orbit coupling, as our own script fitted them to its levels and r²SCAN's", "program": "The DFT code and BoltzTraP2 26.3.1", "known_error": "In our only tests with gaps over 1 eV in r²SCAN, on three oxides and TiCoSb, whose gaps reach 2.2 eV, it fell short of all 14 measured coefficients, typically by a third."}, "notes": ["BoltzTraP2 interpolated the bands from 155 k-points that symmetry leaves distinct, and misses further points near the edges by about 1 meV.", "Each mass is that of one parabolic band with as many electrons and the same conductivity or Seebeck coefficient.", "The values without an axis are for grains of all orientations side by side.", "While one sign of carrier conducts, the coefficient depends on how the relaxation time changes with energy, and not on its length. The second set of values has scattering in proportion to the density of states, which in doped crystals missed measurements by more, nearly always falling short, and sometimes had the wrong sign.", "The highest power factor is sought among the dopings of 10¹⁷ to 10²¹ per cm³ that give the coefficient the carriers' own sign, and leave the Fermi level within 0.5 eV of the gap.", "Doping only moves the Fermi level in the static crystal's bands, which is crude at 10²¹ per cm³. Phonon drag and polarons are left out, and whether the crystal can be so doped or so heated isn't calculated.", "The remaining notes are on the crystal's structure and ground state.", "The gap of an oxide of Zn, Cd, In or tetravalent Sn in r²SCAN is often half the real one."], "caution": "Some of these results are doubtful; see the notes after them.", "values": {"net_doping_per_cm3": [1e+18, 1e+19, 1e+20, 1e+21], "seebeck_coefficient_microvolt_per_K": {"300 K": [-259, -97, -25, null], "600 K": [-348, -165, -50, null], "900 K": [-403, -213, -74, null]}, "seebeck_coefficient_with_scattering_by_density_of_states_microvolt_per_K": {"300 K": [-212, -64, -10, null], "600 K": [-296, -119, -21, null], "900 K": [-348, -161, -34, null]}, "seebeck_coefficient_by_axis_microvolt_per_K": {"a": {"300 K": [-260, -97, -25, null], "600 K": [-349, -166, -50, null], "900 K": [-404, -214, -74, null]}, "c": {"300 K": [-258, -96, -24, null], "600 K": [-347, -164, -49, null], "900 K": [-401, -212, -72, null]}}, "conductivity_over_relaxation_time_1e18_per_ohm_m_s": {"300 K": [0.17, 1.6, 13, null], "600 K": [0.16, 1.6, 13, null], "900 K": [0.16, 1.5, 13, null]}, "conductivity_over_relaxation_time_by_axis_1e18_per_ohm_m_s": {"a": {"300 K": [0.17, 1.6, 13, null], "600 K": [0.16, 1.6, 13, null], "900 K": [0.15, 1.5, 13, null]}, "c": {"300 K": [0.18, 1.7, 13, null], "600 K": [0.17, 1.6, 13, null], "900 K": [0.16, 1.6, 13, null]}}, "fermi_level_above_the_conduction_band_bottom_eV": {"300 K": [-0.01, 0.1, 0.42, null], "600 K": [-0.08, 0.07, 0.42, null], "900 K": [-0.17, 0.04, 0.4, null]}, "conductivity_mass_in_electron_masses": {"300 K": [0.16, 0.17, 0.22, null], "600 K": [0.17, 0.18, 0.22, null], "900 K": [0.18, 0.19, 0.22, null]}, "seebeck_mass_in_electron_masses": {"300 K": [0.16, 0.16, 0.18, null], "600 K": [0.16, 0.16, 0.18, null], "900 K": [0.16, 0.17, 0.18, null]}, "highest_power_factor_over_relaxation_time_1e10_W_per_m_K2_s": {"300 K": 1.6, "600 K": 4.4, "900 K": 7.9}, "doping_at_that_power_factor_per_cm3": {"300 K": 5e+18, "600 K": 2e+19, "900 K": 3e+19}, "seebeck_coefficient_at_that_power_factor_microvolt_per_K": {"300 K": -136, "600 K": -134, "900 K": -135}, "gap_of_these_bands_eV": 1.8}, "structure": {"cell": {"a": 5.092, "c": 10.129}, "sites": [["Zn", "8d", 0.176, 0.25, 0.125], ["O", "4a", 0, 0, 0], ["Se", "4b", 0, 0, 0.5]], "relaxed_in": "r²SCAN", "starting_structure": "a calculated one from the Alexandria database"}, "ground_state": {"method": "r²SCAN", "program": "dft", "energy_above_hull_meV_per_atom": 102, "magnetic_order": "none"}, "notes_on_the_results": {"notes": ["The bands are r²SCAN's, corrected by a fit to HSE06's own levels at 47 k-points. Near the edges the fit misses a point that is left out of it by about 2 meV, on average.", "The bands have a gap of 1.80 eV, against a gap of 1.13 eV in r²SCAN with spin–orbit coupling.", "Within 0.3 eV of their bottom, the conduction bands have minima at Γ (one valley).", "A null Seebeck coefficient at one doping is where the Fermi level would lie over 0.5 eV beyond the gap, which wasn't calculated."]}, "run_times": {"this_property": ["r²SCAN+SOC single point with band energies, 3 runs (8 atoms, 75 k-points): from 10 s (bands at 30 k-points) to 18 s (bands at 91 k-points) on 16 vCPUs (AMD EPYC), summing to 40 s.", "r²SCAN+SOC single point with band energies, 3 runs (8 atoms, 75 k-points): from 14 s (bands at 8 k-points) to 20 s (bands at 17 k-points) on 4 vCPUs (AMD EPYC), summing to 49 s.", "Gaussian-process model of a hybrid's correction to the bands, 3 runs: 1 s each on 4 vCPUs (AMD EPYC), summing to 3 s.", "HSE06+SOC single point with band energies, 2 runs (8 atoms, 32 k-points, light settings): 56 s (bands at 17 k-points) and 66 s (bands at 22 k-points) on 16 vCPUs (AMD EPYC).", "BoltzTraP2, band interpolation and Boltzmann transport (8 atoms, 8 bands, 155 irreducible k-points): 11 s on 4 vCPUs (AMD EPYC).", "BoltzTraP2, band interpolation and search for valleys (8 atoms, 8 bands, 155 irreducible k-points): 11 s on 4 vCPUs (AMD EPYC).", "Together these used 48 vCPU-minutes."]}}